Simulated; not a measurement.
{"formula": "ScNi5", "space_group": "Cmmm", "property": "magnetic ground state among collinear orders", "method": {"name": "r²SCAN", "program": "dft", "known_error": "On metals of V to Ni other than oxides and halides in our tests, it told rightly whether a magnet has a net moment or is an antiferromagnet in 82 of 96, made strong magnets' net moments 14% too large on average, and gave moments to 13 of 22 that have no magnetic order. Its competing phases and elements may have used any of our builds. Put on one zero, their energies agreed within 0.13 meV per atom in nine of ten, but about one magnetic run in fifty ended in another state."}, "notes": ["The moments are spins alone, and a site's is that within a sphere whose radius is about 0.4 of its atom's shortest bond.", "A label such as Ni1 counts that element's sites, in the structure's order.", "Moments that are too large can reverse the polarisation's sign, as they do in iron.", "In our tests r²SCAN made most magnetic metals' net moments too large, a few by over half. A weak moment can be several times too large, and even a large one may not be real."], "caution": "Some of these results are doubtful; see the notes after them.", "values": {"magnetic_order": "ferromagnetic", "kind_of_order_is_decided_in_this_method": true, "net_moment_μB_per_formula_unit": 2.04, "magnetisation_T": 0.34, "site_moments_μB": {"Sc": -0.12, "Ni1": 0.35, "Ni2": 0.6, "Ni3": 0.49}, "spin_polarisation_at_fermi_level_percent": -53, "list_of_orders": [{"order": "parallel spins", "energy_meV_per_magnetic_atom": 0}, {"order": "spins opposed in half of the Ni2–Ni2 pairs at 2.48 Å and half at 3.61 Å (0.3 μB on only 3/5 of the Ni)", "energy_meV_per_magnetic_atom": 26}, {"order": "spins opposed in all of the Ni2–Ni2 pairs at 2.48 Å and none at 3.61 Å (0.2 μB on only 3/5 of the Ni)", "energy_meV_per_magnetic_atom": 28}]}, "structure": {"cell": {"a": 3.612, "b": 10.843, "c": 3.617}, "sites": [["Sc", "2a", 0, 0, 0], ["Ni", "2c", 0.5, 0, 0.5], ["Ni", "4i", 0, 0.3281, 0], ["Ni", "4j", 0, 0.176, 0.5]], "relaxed_in": "r²SCAN", "starting_structure": "a calculated one from the Alexandria database"}, "ground_state": {"method": "r²SCAN", "program": "dft", "energy_above_hull_meV_per_atom": 71}, "notes_on_the_results": {"notes": ["By their coarse meshes of k-points, the list's energies can be several meV off.", "The polarisation is averaged over about 0.1 eV, and is negative since it favours the minority spin.", "Another structure of this formula, a measured one (COD 1523295) in space group P6/mmm, lies 58 meV per atom below the crystal.", "This is the lowest state found from 27 collinear starts. The list's distances and energies, per Ni, are from rougher runs with fewer k-points, on the structure relaxed from parallel spins. With the two compared states relaxed and with the full k-points, the best other state lies 25 meV per Ni higher. The list leaves out further states, from +28 up."]}}